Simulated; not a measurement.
{"formula": "Na2CdIrF8", "space_group": "Cmmm", "property": "Mössbauer parameters", "of": {"nucleus": "193Ir"}, "method": {"name": "r²SCAN", "program": "our DFT code", "known_error": "In our tests its isomer shifts missed 7 measured ones by 0.12 mm/s on average, of a range of 2.5, but none was in an alloy."}, "notes": ["The parameters are for atoms at rest. They are calculated with harder PAW data than usual. Velocities are for the γ ray of 73 keV. The splitting has the sign of eQVzz, for the ground level's tabulated quadrupole moment Q of +751 mb (Stone, IAEA, INDC(NDS)-0833, 2021).", "The hyperfine field rests on the calculated magnetic order, leaves out its orbital and dipolar parts, which can be as large, and isn't given as a value. It has hardly been tested at this nucleus, and may be several times off.", "The isomer shift is against Ir metal, from the density at the nucleus by a straight line that is fitted to the measured shifts of 7 sites. So few sites make the known error itself unsure, and five of them are complex ions, which we calculated in salts of our own choice. We have compared this nucleus's splitting with measurement in only one oxide, where they agreed.", "Spin–orbit coupling is left out, which can move the gradients at and beside Ir. In our tests it moved some heavy elements' by next to nothing, and Bi's in Bi₂Se₃ by over half.", "The gradients are those of the magnetic state, whose order, uneven filling of the orbitals or slight distortion can give a site a gradient or an asymmetry that the structure's symmetry forbids.", "In our repeats, our DFT code's and VASP's largest splittings of this nucleus differed by over a quarter in 8 of 34 crystals.", "The gradient at Ir depends on how its open d shell is filled, which spin–orbit coupling, left out here, can change. In our tests on four salts of Fe with nearly degenerate d orbitals, the splittings were mostly 1.6 to 3 times too large.", "The remaining notes are on the crystal's structure and ground state.", "The magnetic orders were compared without spin–orbit coupling, which is strong on Ir, and can change which is lowest.", "r²SCAN can choose the wrong magnetic order, or give one to a crystal that really has none."], "caution": "The crystal's structure or ground state is in some doubt; see the notes after the results.", "values": {"sites": {"Ir": {"isomer_shift_mm_per_s": -1.62, "contact_hyperfine_field_T": null}}}, "structure": {"cell": {"a": 6.929, "b": 7.118, "c": 6.964}, "sites": [["Na", "4k", 0, 0, 0.2466], ["Cd", "2b", 0.5, 0, 0], ["Ir", "2c", 0.5, 0, 0.5], ["F", "4g", 0.2018, 0, 0], ["F", "4h", 0.2222, 0, 0.5], ["F", "8n", 0, 0.319, 0.2887]], "relaxed_in": "r²SCAN", "starting_structure": "a calculated one from the Alexandria database"}, "ground_state": {"method": "r²SCAN", "program": "our DFT code", "energy_above_hull_meV_per_atom": 57, "magnetic_order": "antiferromagnetic", "kind_of_order_is_decided_in_this_method": false}, "notes_on_the_results": {"notes": ["At Ir the calculation gives a contact hyperfine field of size 43.0 T.", "By Löwdin's projections, Ir's d orbitals hold 6.69 electrons, and dxy + dx²−y² − (dxz + dyz)/2 − dz² is −0.43, with z along the axis of Vzz. These counts move charge from anions to cations, so they compare only between sites with like neighbours, and to about 0.03 electron. A positive imbalance makes Vzz more positive, but uneven p orbitals, which aren't counted, often outweigh it.", "The remaining notes are on the crystal's structure and ground state.", "The crystal's relaxation began in space group P2/m with 12 atoms in the primitive cell, and ended within 0.03 Å of the higher symmetry of space group Cmmm.", "The magnetic order is undecided, since the lowest states are too close to rank with confidence.", "The gap depends on the order: in r²SCAN and on the same k-points, another state, with a net moment of 1.0 μB per formula unit, has a gap that is 0.09 eV narrower.", "Without a U, the gap in r²SCAN of a compound with moments on an open d shell can be several times too narrow."]}, "run_times": {"this_property": ["Our DFT code, r²SCAN single point with electric field gradients (24 atoms, 128 k-points, spin-polarised, 800 eV cutoff): 2.6 min on 16 vCPUs (Intel Xeon).", "Our DFT code, r²SCAN single point (24 atoms, 128 k-points, spin-polarised): 41 s on 16 vCPUs (Intel Xeon).", "Together these used 52 vCPU-minutes."]}}